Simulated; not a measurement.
{"property": "adsorption energy", "adsorbate": "pyridine", "adsorbate_name": "pyridine", "adsorbate_formula": "C5H5N", "surface": "bare monoclinic ZrO₂(-111)", "series": ["Adsorption of aromatic rings on bare monoclinic ZrO₂(-111), changing the ring", "Adsorption of pyridine on bare oxides, changing the oxide", "Adsorption of pyridine on monoclinic ZrO₂(-111), changing how the surface is ended"], "definition": "The energy of the slab with one adsorbate, less those of the relaxed clean slab and the free adsorbate, so that a negative one means binding. It has no zero-point, thermal or spin–orbit term.", "method": "Plane-wave PAW DFT, with a dipole correction and Gaussian smearing of 0.01 eV, extrapolated to none. r²SCAN+rVV10 relaxed the slabs at a cutoff of 570 eV with the Γ point. rev-vdW-DF2, RPBE-D3, HSE06-D3 and ωB97M-V are self-consistent single points on those structures, at 510 eV (570 for ωB97M-V). D3 is the dftd3 library's, with zero damping for RPBE and Becke–Johnson damping for HSE06. The free adsorbate is in a box, at Γ, relaxed from a conformer that the learned potential OrbMol chose. The DFT code's cutoffs are the middle of a smooth edge, and its single points have its search for lower electronic states. The slab's runs have no spin, and that with the adsorbate was tested for a magnetic state.", "slab": "The slab was cut from the bulk crystal, with 3 trilayers, of which the lowest is held. Its back is bare and relaxed. Its cell has 72 O and 36 Zr, and one adsorbate on one side, which is 0.75 per nm².", "search": "The learned potential PET-MAD with D3 and another learned potential proposed poses from 240 starts and 64 further moves. DFT took a few steps in 10 trials, and went on to relax 4. The search was for the whole molecule, and didn't look for its reactions, whose products may lie much lower. Starts were put in contact, so a barrier may lie between the gas and a structure here.", "known_errors": "Against 25 measured energies of small molecules on bare MgO, TiO₂ and ZnO, r²SCAN+rVV10 passed our check. It missed them by 0.12 eV on average (20% of their mean), always binding too strongly, and changes between like cases by 0.08 eV (23%). The other methods' errors in the energies were 9% in rev-vdW-DF2, 17% in RPBE-D3, 24% in HSE06-D3 and 19% in ωB97M-V. In 76 adsorptions of molecules on silicon and, less often, its oxide and nitride, mostly weak ones, the mean differences from our values corrected to CCSD(T) were 8% (0.05 eV) for r²SCAN+rVV10, 10% for rev-vdW-DF2, 12% for ωB97M-V, 15% for RPBE-D3 and 17% for HSE06-D3. In 70 random cases, two searches that were at least as thorough as this one differed by over 0.05 eV in five (by up to 1.2 eV, or about 50%), and in a sixth only one of them found a minimum with the molecule whole. So a lower structure is missed in a few per cent or more. In 25 cases, 1.3 to 2 times the area moved the energy by 0.02 eV on average (1%), and 0.19 at most. In 27 cases on nine crystalline faces, a slab half as thick again moved it by 0.01 eV on average (1%) and 0.08 at most, but on rutile TiO₂(110) the thickness moved it by up to 0.3 eV (12%).", "adsorption_energy_eV": {"r²SCAN+rVV10": -1.41, "rev-vdW-DF2": -1.27, "RPBE-D3": -1.23, "HSE06-D3": -1.5, "ωB97M-V": -1.47}, "agreement": "The 5 functionals agree on the sign. They span 0.27 eV, or 19% of r²SCAN+rVV10's value.", "log10_of_the_desorption_rate_per_s": {"about": "Only an estimate, which takes the binding energy for the barrier. Its prefactor of 1e16 per second is assumed, and could be off by two or three powers of ten. Each 0.1 eV of error in the energy is about another, and r²SCAN+rVV10 mostly binds too strongly, so the true rate is probably higher, and may lie outside the range. A reaction may come first.", "150 °C": {"r²SCAN+rVV10": -1, "range_over_the_functionals": [-2, 1]}, "300 °C": {"r²SCAN+rVV10": 4, "range_over_the_functionals": [3, 5]}}, "in_r²SCAN+rVV10": {"geometry": {"about": "A bond here is a distance within 0.4 Å of the sum of two covalent radii, or 0.3 Å with H.", "binding": "Its N is bonded to 1 Zr of the surface.", "bonds_to_the_surface": {"adsorbate N (which had bonds to 2 C) to surface Zr (which had bonds to 6 O)": {"ang": [2.41], "bond_index_ICOBI": [0.35]}}, "height_of_its_lowest_N_over_the_outermost_O_ang": 1.06, "angles_free_and_adsorbed_deg": {"at its bonded N": [[117.1], [118.6]]}, "largest_move_in_the_slab_but_for_H_ang": {"O": 0.17}, "shortest_distance_to_its_periodic_images_ang": 8.07}, "parts_of_the_energy_eV": {"straining_the_slab": 0.26, "straining_the_adsorbate": 0.03, "joining_the_two_in_those_shapes": -1.7}, "rVV10's_term_within_the_whole_eV": -0.35, "bader_charges_e": {"net_on_the_adsorbate's_atoms": 0.06, "at_its_closest_bonds_before_and_after": {"adsorbate N (which had bonds to 2 C)": [-1.24, -1.35], "surface Zr (which had bonds to 6 O)": [2.65, 2.66]}}, "dipole_of_the_free_adsorbate_debye": 2.27, "shift_of_the_vacuum_level_on_adsorption_eV": -1.04, "other_relaxed_structures": [{"binding": "Its N is bonded to 1 Zr of the surface.", "closest_bonds": ["adsorbate N (which had bonds to 2 C) to surface Zr (which had bonds to 6 O), 2.43 Å"], "energy_from_the_same_zero_eV": -1.38}, {"binding": "Its N is near enough to the surface's Zr for a long or partial bond.", "closest_bonds": ["adsorbate N (which had bonds to 2 C) to surface Zr (which had bonds to 6 O), 3.12 Å"], "energy_from_the_same_zero_eV": -0.92}], "structure": {"about": "In Å, from the slab's nearest atom, with z along the outward normal.", "cell_ang": [[11.97, 0.0, 0.0], [-4.981, 11.115, 0.0], [0.0, 0.0, 30.0]], "adsorbate": ["C 0.37 -4.11 3.81", "C 0.69 -5.27 3.11", "C 0.89 -5.19 1.74", "N 0.78 -4.04 1.06", "C 0.46 -2.93 1.73", "C 0.26 -2.92 3.11", "H 0.21 -4.14 4.88", "H 0.78 -6.23 3.60", "H 1.11 -6.08 1.16", "H 0.34 -2.01 1.16", "H 0.01 -1.99 3.60"], "nearest_atoms_of_the_slab": ["O 0.00 0.00 0.00", "Zr 1.04 -4.26 -1.32", "O -0.65 -7.34 0.00", "O -0.15 -2.45 -1.21", "O 3.01 -4.72 -0.59", "O -0.95 -4.82 -1.10", "O 2.30 -8.29 -0.43", "Zr 1.10 -0.80 -1.46", "O 1.45 -6.27 -1.92", "O 2.97 -0.88 -0.45", "Zr 3.52 -6.74 -1.17", "Zr 0.43 -8.20 -1.43", "Zr -2.16 -3.05 -1.20", "O -2.76 -0.96 -0.53", "O 2.24 -2.71 -2.12"]}}, "orbital_levels_from_the_vacuum_eV": {"about": "A thin slab's edges differ from a thick crystal's, and may be those of either face. An empty level within 1.2 eV of the vacuum is left out.", "r²SCAN+rVV10": {"clean_slab_over_the_whole_zone": {"highest_filled": -6.85, "lowest_empty": -2.74}, "free_adsorbate": {"highest_filled": -6.22, "lowest_empty": -1.66}, "with_the_adsorbate_on_the_mesh": {"highest_filled": -5.84, "lowest_empty": -2.19, "shares_of_those_on_the_adsorbate": [0.0, 0.9]}}, "HSE06": {"clean_slab_over_the_whole_zone": {"highest_filled": -7.54, "lowest_empty": -2.34}, "free_adsorbate": {"highest_filled": -7.09, "lowest_empty": -1.31}, "with_the_adsorbate_on_the_mesh": {"highest_filled": -6.53, "lowest_empty": -1.79, "shares_of_those_on_the_adsorbate": [0.0, 0.89]}}}, "runs_below": "They are those on the slab with its adsorbate, and any that ran out of memory. The references' had like inputs, and are left out with their warnings. The first steps were stopped after six on purpose, which the DFT code can call a failure.", "run_times": ["relaxations with a learned potential, and not DFT (119 atoms): 27 s on one shared H100.", "search for poses with the learned potential PET-MAD-S 1.6.0 and D3 (119 atoms): 2,311 s on 16 vCPUs (AMD EPYC).", "r²SCAN+rVV10 first steps from several poses in the DFT code, 3 runs (119 atoms): 233 to 519 s each on 8 vCPUs (AMD EPYC).", "r²SCAN+rVV10 relaxation, 4 runs (119 atoms): 401 to 495 s each on 8 vCPUs (AMD EPYC).", "r²SCAN+rVV10 single point, 2 runs (119 atoms): 517 to 569 s each on 8 vCPUs (AMD EPYC).", "run in the DFT code that needed more memory: 235 s on 8 vCPUs (AMD EPYC).", "r²SCAN+rVV10 single point (119 atoms): 300 s on 16 vCPUs (AMD EPYC).", "rev-vdW-DF2 and RPBE single points (119 atoms): 56 s on 8 vCPUs (AMD EPYC).", "HSE06 single point (119 atoms): 20 s on one H200.", "ωB97M-V single point (119 atoms): 43 s on one H200."]}